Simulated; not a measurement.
{"formula": "HfRhSn", "space_group": "F-43m", "property": "plasma frequency and Fermi velocity", "method": {"name": "r²SCAN", "program": "The DFT code and BoltzTraP2 26.3.1", "known_error": "In our tests on 28 metals, its plasma frequencies missed the measured ones by 13% in the median and were mostly too high, most of all in the magnets Fe and FeSn, at 1.7 and 2.6 times the measured."}, "notes": ["BoltzTraP2 interpolated the bands from 120 irreducible k-points. The sums over the Fermi surface are at 300 K, without spin–orbit coupling. The plasma frequency is Drude's, unscreened. All electrons are taken to have one mean free path λ, which isn't calculated. Correlations that make electrons heavier are left out."], "values": {"plasma_frequency_eV": 3.92, "rms_fermi_velocity_1e5_m_per_s": 3.26, "resistivity_times_mean_free_path_1e-16_ohm_m2": 11.4}, "structure": {"cell": {"a": 6.302}, "sites": [["Hf", "4a", 0, 0, 0], ["Rh", "4c", 0.25, 0.25, 0.25], ["Sn", "4b", 0.5, 0.5, 0.5]], "relaxed_in": "r²SCAN", "starting_structure": "a calculated one from the Open Quantum Materials Database"}, "ground_state": {"method": "r²SCAN", "program": "dft", "energy_above_hull_meV_per_atom": 24, "magnetic_order": "none"}, "notes_on_the_results": {"notes": ["On their own k-mesh, these sums have 1.15 states per eV and atom at the Fermi level.", "The remaining notes are on the crystal's structure and ground state.", "The crystal lies 24 meV per atom above another structure of this formula, one from the Materials Project in space group P-62c."]}, "run_times": {"this_property": ["r²SCAN single point with band energies, 3 runs (3 atoms, 9×9×9 k-mesh): from 12 s (bands at 320 k-points) to 31 s (bands at 120 k-points) on 4 vCPUs, summing to 70 s.", "BoltzTraP2, band interpolation and Boltzmann transport, 2 runs (3 atoms, 3 bands): 4 s (56 irreducible k-points) and 6 s (120 irreducible k-points) on 4 vCPUs (AMD EPYC).", "Together these used 5.3 vCPU-minutes."]}}